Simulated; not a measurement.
{"formula": "Ba3Au", "space_group": "P4/mmm", "property": "plasma frequency and Fermi velocity", "method": {"name": "r²SCAN", "program": "The DFT code and BoltzTraP2 26.3.1", "known_error": "In our tests on 28 metals, its plasma frequencies missed the measured ones by 13% in the median and were mostly too high, most of all in the magnets Fe and FeSn, at 1.7 and 2.6 times the measured."}, "notes": ["BoltzTraP2 interpolated the bands from 276 irreducible k-points. The sums over the Fermi surface are at 300 K, without spin–orbit coupling. The plasma frequency is Drude's, unscreened. All electrons are taken to have one mean free path λ, which isn't calculated. Correlations that make electrons heavier are left out.", "These are the figures of the magnetic order that is given, and can change much with that order."], "caution": "The crystal's structure or ground state is in some doubt; see the notes after the results.", "values": {"plasma_frequency_eV": 2.75, "rms_fermi_velocity_1e5_m_per_s": 4.37, "resistivity_times_mean_free_path_1e-16_ohm_m2": 29.5, "lowest_plasma_frequency_eV": 2.44, "highest_plasma_frequency_eV": 2.88, "resistivity_times_mean_free_path_along_best_axis_1e-16_ohm_m2": 26.4, "resistivity_times_mean_free_path_along_worst_axis_1e-16_ohm_m2": 38.8, "spin_polarisation_of_current_percent": 24}, "structure": {"cell": {"a": 4.114, "c": 11.185}, "sites": [["Ba", "1a", 0, 0, 0], ["Ba", "2h", 0.5, 0.5, 0.3336], ["Au", "1b", 0, 0, 0.5]], "relaxed_in": "r²SCAN", "starting_structure": "a calculated one from the Alexandria database"}, "ground_state": {"method": "r²SCAN", "program": "dft", "energy_above_hull_meV_per_atom": 41, "magnetic_order": "ferromagnetic"}, "notes_on_the_results": {"notes": ["The plasma frequency is 2.88 eV in the ab plane and 2.44 along c, with a root mean square of 2.75.", "The resistivity times λ is 26.4 × 10⁻¹⁶ Ω m² in the ab plane and 38.8 along c, with a harmonic mean of 29.5.", "The mean plasma frequency is 2.16 eV for the majority spin and 1.69 eV for the minority spin, which add in squares. In these sums the two spins have 0.38 and 0.34 states per eV and atom, with root-mean-square velocities of 4.75 and 3.91 × 10⁵ m/s. With one relaxation time, the current's spin polarisation is 24%, in favour of the majority spin.", "The remaining notes are on the crystal's structure and ground state.", "The crystal lies 41 meV per atom above another structure of this formula, one from our own calculations in space group P6_322.", "DFT often gives a metal weak moments that the real one lacks, so this one's may not be real."]}, "run_times": {"this_property": ["r²SCAN single point with band energies, 5 runs (4 atoms, 1,152 k-points, spin-polarised): from 26 s (bands at 115 k-points) to 43 s (bands at 320 k-points) on 16 vCPUs (Intel Xeon), summing to 2.9 min.", "BoltzTraP2, band interpolation and Boltzmann transport, 3 runs (4 atoms, 11 bands): from 3 s (50 irreducible k-points) to 6 s (115 irreducible k-points) on 4 vCPUs (AMD EPYC), summing to 13 s.", "Together these used 47 vCPU-minutes."]}}